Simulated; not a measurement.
{"subject": "Diffusion of one Cu adatom at a B step (with a triangular microfacet) of Re(0001)", "series": ["Adatoms at a B step (with a triangular microfacet) of Re(0001), in which the adatom changes", "Cu adatoms at a B step (with a triangular microfacet) of metals' close-packed faces, in which the substrate's metal changes"], "substrate": "The cell has Re₁₀₈ and one adatom, in 8.25 × 19.58 Å at 90°, and is 25.1 Å high. It was cut from the hcp crystal (a = 2.752 Å in r²SCAN+rVV10, and r²SCAN+rVV10's c/a of 1.618), with close-packed rows along x, and its lowest 54 atoms are held. The slab is the vicinal (1 0 -1 8) face, whose straight steps have no kinks and lie only four or five rows apart. The clean slab was relaxed in each semilocal method, also from one random shake, which found nothing lower by over 0.02 eV. No other reconstruction was tried, whatever the real face does.", "method": {"r²SCAN+rVV10": "Plane-wave PAW in the DFT code, with a cutoff of 450 eV (the middle of a smooth one), 4 × 2 k-points shifted off Γ, Gaussian smearing of 0.15 eV extrapolated to zero, and a dipole correction. Sites and saddles were run without spin, unless a test of each found a lower magnetic state. Each site and saddle is converged to 0.03 eV/Å on DFT's own forces, and each saddle's DFT curvature along its path is negative or nearly zero, unless a doubt says otherwise. Forces had an SCF tolerance of 1e-6 eV an atom, which is looser than the default. Each energy had the default, and the program's search for lower electronic states.", "PBEsol": "Converged in the same way at its own lattice constant (-0.0%), with a cutoff of 420 eV. Its points began at r²SCAN+rVV10's, and it had no search of its own for other sites or paths.", "RPBE": "Converged in the same way at its own lattice constant (+1.2%), with a cutoff of 420 eV. Its points began at r²SCAN+rVV10's, and it had no search of its own for other sites or paths.", "search": "The learned potential PET-MAD-S v1.6.0 and then PET-OMAD-S v1.0.0, corrected to this case's 45 r²SCAN+rVV10 points, proposed the structures. From 17 unlike places it found 9 sites and traced 8 paths between sites, and 3 exchanges with one surface atom, of which DFT followed the lowest if it came within about 0.6 eV of the hops. Every energy here is DFT's, but which sites a saddle joins, and the stability of each point in other directions, rest on that corrected potential. An exchange that DFT didn't follow can still end far below the adatom's lowest site.", "left_out": "The energies have no zero-point or thermal part, and no spin–orbit coupling. The cell is neutral, and the surface has no defects but those named."}, "known_errors": ["Against 5 measured barriers along steps, r²SCAN+rVV10's median error is 35% (0.27 eV), and against 10 measured Ehrlich–Schwoebel barriers it is 0.15 eV (120% of their mean size), with 0.68 eV the worst. PBEsol's are 39% and 136%, and RPBE's 30% and 98%. Always guessing the median measured value would err by 18% and 0.05 eV (44%), so both miss our marks. It was noticed afterwards that one measured descent probably counts from a trap at the step's brink. Counted so, r²SCAN+rVV10's median error falls to 0.10 eV (85%), which still misses. Real steps have kinks, at which descent can be easier. On flat faces, mostly of metals, r²SCAN+rVV10's barriers have a median error of 26% against 87 measurements, which misses our mark of 20%.", "Against 26 measured adsorption energies of metal atoms, nearly all on metals, r²SCAN+rVV10's median error is 26% (0.53 eV; always guessing the measured median gives 15%), and it binds too strongly in 21. That misses our mark of 10%.", "A harder search from other starts, begun on another potential, was made for 7 random cases of this sort (1 slower one had not ended, and may do worse). It changed none of 27 barriers by over 0.03 eV, and 1 more had a value in only one of the searches. Rearranged structures are only met by chance, and it met one over 0.1 eV below the usual search's lowest in none of those cases.", "In 4 random cases at steps, one more layer with a finer k-mesh and more vacuum changed barriers by a mean of 0.02 eV (4% of their mean size) and at most 0.05 eV, and adsorption energies by a mean of 0.01 eV (1% or less of their mean size) and at most 0.01 eV. It changed one case's Ehrlich–Schwoebel barriers by more, from +0.09 to -0.06 eV by a hop, and from -0.07 to -0.16 by exchange. Wider terraces weren't tried. "], "meanings": "An adsorption energy is from the clean slab and the free atom, and is negative where the atom binds. The terrace's hop runs along the step, between the first and second rows behind the edge's own. A barrier for descending counts from the lowest site at the brink, or from the terrace's if the brink has none. An Ehrlich–Schwoebel barrier is the descent's saddle less that of the terrace's hop. In an exchange the adatom takes the place of an atom of the edge, and pushes it out to the step's foot. Exchange on the terrace and along the foot isn't covered, though on some (100) faces it is the terrace's easier move.", "energies_eV": {"barrier for hopping on the terrace": {"r²SCAN+rVV10": 0.162, "PBEsol": 0.173, "RPBE": 0.138}, "barrier for hopping along the step's foot": {"r²SCAN+rVV10": 0.439, "PBEsol": 0.448, "RPBE": 0.389}, "barrier for descending by a hop": {"r²SCAN+rVV10": 0.335, "PBEsol": 0.353, "RPBE": 0.249}, "Ehrlich–Schwoebel barrier, by a hop": {"r²SCAN+rVV10": 0.257, "PBEsol": 0.262, "RPBE": 0.171}, "energy at the step's foot, from the terrace": {"r²SCAN+rVV10": -0.452, "PBEsol": -0.474, "RPBE": -0.31}, "adsorption energy at the step's foot": {"r²SCAN+rVV10": -4.146, "PBEsol": -4.147, "RPBE": -3.176}}, "agreement_between_methods": ["The barrier for hopping along the step's foot spans 0.059 eV among these 3 methods, or 14% of their mean size.", "The adsorption energy at the step's foot spans 0.971 eV among these 3 methods, or 25% of their mean size.", "They agree on the sign of each energy that more than one of them gives."], "rates_per_second": {"about": "At 25, 100, 250 and 400 °C, for crossing one copy of that saddle from the site that its barrier counts from, by transition-state theory with no tunnelling or recrossing. Every method takes r²SCAN+rVV10's prefactors, which treat the adatom alone, on a held slab, as a quantum harmonic oscillator. The prefactors haven't been checked against measurements, and an error of 0.1 eV in a barrier changes a rate 49-fold at 25 °C and 5.6-fold at 400 °C.", "hopping on the terrace": {"prefactor": "2.3e12, 2.3e12, 2.3e12, 2.3e12 (from vibrations of 2.8, 2.9 and 5.9 THz at the site, and 3.4 and 6.0 THz across the saddle)", "note": "The barrier is under 3 kT from 400 °C in r²SCAN+rVV10, PBEsol and RPBE. The motion is then no longer by separate hops, and the rate is only a scale.", "r²SCAN+rVV10": "4.2e9, 1.5e10, 6.3e10, 1.4e11", "PBEsol": "2.7e9, 1.1e10, 4.9e10, 1.2e11", "RPBE": "1.1e10, 3.1e10, 1.1e11, 2.1e11", "fastest_over_slowest": "3.9, 3, 2.2, 1.8"}, "hopping along the step's foot": {"prefactor": "1.7e12, 1.7e12, 1.7e12, 1.7e12 (from vibrations of 2.2, 3.4 and 5.7 THz at the site, and 5.0 and 5.2 THz across the saddle)", "r²SCAN+rVV10": "6.3e4, 2.0e6, 9.8e7, 8.6e8", "PBEsol": "4.4e4, 1.5e6, 8.0e7, 7.4e8", "RPBE": "4.4e5, 9.2e6, 3.0e8, 2.0e9", "fastest_over_slowest": "9.9, 6.3, 3.7, 2.8"}, "descending by a hop": {"prefactor": "1.8e12, 1.8e12, 1.8e12, 1.8e12 (from vibrations of 2.2, 2.9 and 5.9 THz at the site, and 3.6 and 5.8 THz across the saddle)", "r²SCAN+rVV10": "3.9e6, 5.4e7, 1.1e9, 5.6e9", "PBEsol": "1.9e6, 3.1e7, 7.1e8, 4.1e9", "RPBE": "1.1e8, 7.8e8, 7.2e9, 2.5e10", "fastest_over_slowest": "57, 25, 10, 6"}}, "sites_and_saddles_in_r²SCAN+rVV10": {"terrace site": {"nearest_neighbours_A": "1 Re at 2.51, 2 Re at 2.54", "distance_beyond_the_edge's_row_A": -3.86, "height_over_the_edge's_row_A": 2.03, "most_displaced_atom_of_the_slab": "Re, by 0.07 Å", "adatom's_Bader_charge_e": -0.03, "adatom's_Hirshfeld_moment_muB": 0.0, "change_in_the_work_function_eV": -0.23, "atoms_around_the_adatom_A": "Cu 0.00 0.00 0.00; Re 0.00 2.01 -1.51; Re -1.41 -0.34 -2.08; Re 1.41 -0.34 -2.08; Re 0.00 -2.63 -2.63; Re -2.75 1.97 -1.56; Re 2.75 1.97 -1.56; Re 0.00 0.92 -3.93"}, "saddle on the terrace": {"energy_over_the_terrace_site_eV": 0.162, "nearest_neighbours_A": "1 Re at 2.45, 1 Re at 2.48", "distance_beyond_the_edge's_row_A": -3.43, "height_over_the_edge's_row_A": 2.09, "most_displaced_atom_of_the_slab": "Re, by 0.07 Å", "adatom's_Bader_charge_e": -0.01, "adatom's_Hirshfeld_moment_muB": 0.0, "change_in_the_work_function_eV": -0.23, "adatom's_rough_share_of_the_motion_along_the_path": 0.97, "atoms_around_the_adatom_A": "Cu 0.00 0.00 0.00; Re 0.78 1.61 -1.68; Re -0.66 -0.76 -2.26; Re -1.99 1.55 -1.66; Re 2.10 -0.72 -2.23; Re -0.63 3.82 -1.26; Re -3.39 -0.72 -2.27; Re 0.74 -3.04 -2.79; Re 0.74 0.53 -4.10"}, "site at the brink": {"energy_over_the_terrace_site_eV": 0.083, "nearest_neighbours_A": "2 Re at 2.51, 1 Re at 2.60", "distance_beyond_the_edge's_row_A": -1.6, "height_over_the_edge's_row_A": 2.06, "most_displaced_atom_of_the_slab": "Re, by 0.06 Å", "adatom's_Bader_charge_e": -0.04, "adatom's_Hirshfeld_moment_muB": 0.0, "change_in_the_work_function_eV": -0.18, "atoms_around_the_adatom_A": "Cu 0.00 0.00 0.00; Re 1.41 -0.25 -2.06; Re -1.41 -0.25 -2.06; Re 0.00 2.02 -1.64; Re 0.00 -2.52 -2.65; Re 2.76 2.02 -1.65; Re -2.76 2.02 -1.65; Re 0.00 1.08 -3.94"}, "saddle of the descent by a hop": {"energy_over_the_terrace_site_eV": 0.418, "nearest_neighbours_A": "2 Re at 2.46", "distance_beyond_the_edge's_row_A": 1.15, "height_over_the_edge's_row_A": 1.68, "most_displaced_atom_of_the_slab": "Re, by 0.07 Å", "adatom's_Bader_charge_e": -0.09, "adatom's_Hirshfeld_moment_muB": 0.0, "change_in_the_work_function_eV": -0.18, "adatom's_rough_share_of_the_motion_along_the_path": 1.0, "atoms_around_the_adatom_A": "Cu 0.00 0.00 0.00; Re 1.43 -0.73 -1.87; Re -1.43 -0.73 -1.87; Re 0.00 0.67 -3.59; Re 0.00 -2.98 -2.37; Re -2.75 0.66 -3.62; Re 2.75 0.66 -3.62; Re 4.13 -0.74 -1.90"}, "site at the step's foot": {"energy_over_the_terrace_site_eV": -0.452, "nearest_neighbours_A": "1 Re at 2.50, 2 Re at 2.70, 2 Re at 2.71", "distance_beyond_the_edge's_row_A": 2.38, "height_over_the_edge's_row_A": -0.04, "most_displaced_atom_of_the_slab": "Re, by 0.11 Å", "adatom's_Bader_charge_e": -0.05, "adatom's_Hirshfeld_moment_muB": 0.0, "change_in_the_work_function_eV": -0.06, "atoms_around_the_adatom_A": "Cu 0.00 0.00 0.00; Re 0.00 -0.95 -2.31; Re 1.38 1.42 -1.83; Re -1.38 1.42 -1.83; Re 1.39 -2.27 -0.50; Re -1.39 -2.27 -0.50; Re 2.76 -0.93 -2.21; Re -2.76 -0.93 -2.21; Re 0.00 3.72 -1.34"}, "saddle along the step's foot": {"energy_over_the_terrace_site_eV": -0.013, "nearest_neighbours_A": "1 Re at 2.47, 1 Re at 2.48, 2 Re at 2.77", "distance_beyond_the_edge's_row_A": 2.36, "height_over_the_edge's_row_A": 0.05, "most_displaced_atom_of_the_slab": "Re, by 0.12 Å", "adatom's_Bader_charge_e": 0.03, "adatom's_Hirshfeld_moment_muB": 0.0, "change_in_the_work_function_eV": -0.07, "adatom's_rough_share_of_the_motion_along_the_path": 0.97, "atoms_around_the_adatom_A": "Cu 0.00 0.00 0.00; Re 0.00 -2.41 -0.56; Re 0.00 1.50 -1.98; Re 1.37 -0.89 -2.24; Re -1.37 -0.89 -2.24; Re -2.76 -2.29 -0.56; Re 2.76 -2.29 -0.56; Re 2.75 1.45 -1.96; Re -2.75 1.45 -1.96"}}, "clean_surface": {"work_function_eV": {"r²SCAN+rVV10": 4.77, "PBEsol": 4.76, "RPBE": 4.51}}, "free_atom": {"moment_muB": {"r²SCAN+rVV10": 1.0, "PBEsol": 1.0, "RPBE": 1.0}}, "run_times": ["r²SCAN+rVV10 relaxation of a bulk metal in the DFT code (2 atoms): 15 s on 8 vCPUs (AMD EPYC).", "r²SCAN+rVV10 relaxation of a clean slab (108 atoms): 2,513 s on 16 vCPUs (AMD EPYC 9755).", "search for sites and paths on the learned potential PET-MAD-S v1.6.0 (109 atoms): 424 s on 8 vCPUs (AMD EPYC).", "r²SCAN+rVV10 single points that steer the search in the DFT code, 6 runs (109 atoms): 11 to 36 s each on one H100.", "search for sites and paths on the learned potential PET-OMAD-S v1.0.0, corrected to the DFT points so far, 5 runs (109 atoms): 188 to 436 s each on 8 vCPUs (AMD EPYC, Intel Xeon).", "r²SCAN+rVV10 points that settle a minimum, and its search for lower states, in the DFT code, 4 runs (109 atoms): 61 to 82 s each on one H100.", "r²SCAN+rVV10 points that settle a saddle, and its search for lower states, in the DFT code, 4 runs (109 atoms): 65 to 163 s each on one H100.", "r²SCAN+rVV10 single point of a clean slab, with the search for lower states, in the DFT code (108 atoms): 2,092 s on 16 vCPUs (AMD EPYC 9755).", "r²SCAN+rVV10 states of a free atom in the DFT code (1 atoms): 31 s on 8 vCPUs (AMD EPYC).", "r²SCAN+rVV10 single points for the adatom's vibrations in the DFT code, 6 runs (109 atoms): 33 to 38 s each on one H100.", "PBEsol relaxation of a bulk metal in the DFT code (2 atoms): 9 s on 8 vCPUs (AMD EPYC).", "PBEsol relaxation of a clean slab, 2 runs (108 atoms): 116 to 790 s each on 16 vCPUs (AMD EPYC, AMD EPYC 9755).", "PBEsol single point of a clean slab, with the search for lower states, in the DFT code (108 atoms): 512 s on 16 vCPUs (AMD EPYC).", "PBEsol states of a free atom in the DFT code (1 atoms): 11 s on 8 vCPUs (AMD EPYC).", "PBEsol points that settle a minimum, and its search for lower states, in the DFT code, 3 runs (109 atoms): 31 to 48 s each on one H100.", "PBEsol points that settle a saddle, and its search for lower states, in the DFT code, 4 runs (109 atoms): 40 to 62 s each on one H100.", "RPBE relaxation of a bulk metal in the DFT code (2 atoms): 8 s on 8 vCPUs (AMD EPYC).", "RPBE relaxation of a clean slab, 2 runs (108 atoms): 121 to 845 s each on 16 vCPUs (AMD EPYC, AMD EPYC 9755).", "RPBE single point of a clean slab, with the search for lower states, in the DFT code (108 atoms): 647 s on 16 vCPUs (AMD EPYC).", "RPBE states of a free atom in the DFT code (1 atoms): 11 s on 8 vCPUs (AMD EPYC).", "RPBE points that settle a minimum, and its search for lower states, in the DFT code, 3 runs (109 atoms): 33 to 54 s each on one H100.", "RPBE points that settle a saddle, and its search for lower states, in the DFT code, 4 runs (109 atoms): 41 to 84 s each on one H100."]}